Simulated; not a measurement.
{"formula": "Er3Ni6Al2", "space_group": "Im-3m", "property": "orbital make-up of the electronic states", "method": {"name": "r²SCAN, with Löwdin's projections of the states", "program": "our DFT code", "known_error": "In our tests on 61 crystals, our DFT code and VASP agreed within 0.05 eV on a centre and 1 point on a share nine times in ten, but another choice of orbitals often changes a share by 10 to 60% of itself, and typically moves a centre by 0.1 eV, or by 0.3 for an early metal's d and 0.7 for a metal's p."}, "notes": ["Our DFT code projects the states on free atoms' orbitals, made orthogonal by Löwdin's method, and our own script averages over energy, so counts and shares are approximate.", "A shell's centre is the mean energy of the middle 80% of its filled states, over all its element's atoms, and its marks are the means around their 10% and 90% points. Its count includes its share of the bonds, so a formally empty shell has one too.", "Energies are from the Fermi level, and states are counted down to −12 eV, or −17 for Er 5d and Al 3p. A shell may have gaps between its marks, so its centre is a mean and needn't be a level. Weight in a distant band can pull a mark far out, and the centre too.", "Densities of states are of both spins, and are converged to about 5%, except beside narrow peaks and in dips. Those at the Fermi level are averaged over about 0.1 eV, so beside a steep edge they take in its tail.", "The rest of the states lies in shells that aren't named, such as most elements' outer s, or in no orbital, as between the atoms. Most metals' empty p shells aren't projected on, so their neighbours' counts and shares take in part of that weight.", "The d shell of Er is wide enough to take in part of the neighbours' states, so its weight in the filled states and at the Fermi level can be too high.", "The remaining notes are on the crystal's structure and ground state.", "Er is calculated as trivalent, with its 4f electrons held in the core, so their moment and levels are left out. Its PAW file is pslibrary's, regenerated with an added f projector that was set by agreement with VASP."], "values": {"filled_shells": {"Er 5d": {"electrons_per_atom": 2.3, "centre_eV": -2.5, "lower_mark_eV": -5.4, "upper_mark_eV": -0.5}, "Ni 3d": {"electrons_per_atom": 8.9, "centre_eV": -2.07, "lower_mark_eV": -3.4, "upper_mark_eV": -1.0}, "Al 3p": {"electrons_per_atom": 2.4, "centre_eV": -3.27, "lower_mark_eV": -5.5, "upper_mark_eV": -0.8}}, "states_at_the_fermi_level_per_eV_per_atom": 0.51, "mean_states_per_eV_per_atom_in_ranges_from_the_fermi_level": {"−1.5 to 0 eV": 1.25, "−0.3 to 0 eV": 0.59, "0 to 0.3 eV": 0.47, "0 to 1.5 eV": 0.56}, "shares_at_the_fermi_level_percent": {"Ni 3d": 36, "Er 5d": 31, "Al 3p": 17, "the rest": 15}, "states_at_the_fermi_level_per_eV_per_atom_of_its_element": {"Er 5d": 0.58, "Ni 3d": 0.33, "Al 3p": 0.49}}, "structure": {"cell": {"a": 8.799}, "sites": [["Er", "12e", 0.2942, 0, 0], ["Ni", "24h", 0, 0.3344, 0.3344], ["Al", "8c", 0.25, 0.25, 0.25]], "relaxed_in": "r²SCAN", "starting_structure": "a calculated one from the Materials Project"}, "ground_state": {"method": "r²SCAN", "program": "our DFT code", "energy_above_hull_meV_per_atom": 0, "magnetic_order_without_4f_moments": "none"}, "notes_on_the_results": {"notes": ["Within 1.5 eV of the Fermi level the density of states, per eV and atom and averaged over about 0.1 eV, is highest (2.81) at −1.25 eV. Within 1.5 eV of the Fermi level it is lowest (0.21) at +1.15 eV."]}, "run_times": {"this_property": ["Our DFT code, r²SCAN single point with density of states (22 atoms, 6×6×6 k-mesh, 11×11×11 k-mesh for the density of states): 40 s on 16 vCPUs (AMD EPYC)."]}}